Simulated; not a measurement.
{"formula": "NaDySe2", "space_group": "R-3m", "property": "Bader charges", "method": {"name": "r²SCAN+rVV10, with Bader's analysis of the density", "program": "our DFT code", "known_error": "In our tests on ten compounds of lanthanides with 4f in the core, our DFT code's charge on the lanthanide was 0.03 to 0.08 e higher than VASP's, and no other element's differed by more."}, "notes": ["A Bader charge is not an oxidation state: in a salt it's usually smaller, and in an alloy it also counts how the atoms share the space.", "Our own script averages the atoms' charges, and gives any maximum of the density on a bond between two like atoms of a non-metal or metalloid to those atoms.", "The remaining notes are on the crystal's structure and ground state.", "Dy is calculated as trivalent, with its 4f electrons held in the core, so their moment and levels are left out. Its PAW file is pslibrary's, regenerated with an added f projector that was set by agreement with VASP.", "The gap in r²SCAN+rVV10 is usually too narrow, but the 4f levels that are left out, above all Pr's and Tb's, can really lie inside a wide gap, and make the real one narrower still."], "structure": {"cell": {"a": 4.103, "c": 20.584}, "sites": [["Na", "3a", 0, 0, 0], ["Dy", "3b", 0, 0, 0.5], ["Se", "6c", 0, 0, 0.2442]], "relaxed_in": "r²SCAN+rVV10", "starting_structure": "a calculated one from the Materials Project"}, "values": {"mean_charges_e": {"Na": 0.86, "Dy": 1.89, "Se": -1.38}, "mean_basin_volumes_Å3": {"Na": 9.4, "Dy": 16.3, "Se": 37.2}}, "ground_state": {"method": "r²SCAN+rVV10", "program": "our DFT code", "energy_above_hull_meV_per_atom": 0, "magnetic_order_without_4f_moments": "none"}, "run_times": {"this_property": ["Our DFT code, r²SCAN+rVV10 single point with Bader charges (4 atoms, 400 k-points): 11 s on 4 vCPUs (AMD EPYC)."]}}